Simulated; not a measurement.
{"formula": "LiO2", "space_group": "Pbca", "property": "electric field gradients and quadrupole couplings", "method": {"name": "r²SCAN", "program": "dft", "known_error": "In our tests on 74 crystals, 83 quadrupole couplings of various elements lay typically 10% from the measured ones, and within 25% four times in five, though small ones can be far off."}, "notes": ["The gradients are for atoms at rest. Vzz is the tensor's principal value of largest size. A coupling is the size of eQVzz/h, for the isotope's tabulated quadrupole moment Q (Stone, IAEA, INDC(NDS)-0833, 2021). A site's number counts its element's sites in the structure's order."], "caution": "The crystal's structure or ground state is in some doubt; see the notes after the results.", "values": {"sites": {"Li": {"Vzz_1e21_V_per_m2": 0.21, "asymmetry": 0.46, "Vzz_axis": "at 82° to its shortest bond (to O)", "isotope": "7Li", "quadrupole_coupling_size_MHz": 0.205, "highest_NQR_line_MHz": 0.106}, "O1": {"Vzz_1e21_V_per_m2": -25.4, "asymmetry": 0.78, "isotope": "17O", "quadrupole_coupling_size_MHz": 15.7, "highest_NQR_line_MHz": 4.31}, "O2": {"Vzz_1e21_V_per_m2": -25.6, "asymmetry": 0.77, "isotope": "17O", "quadrupole_coupling_size_MHz": 15.8, "highest_NQR_line_MHz": 4.35}}}, "structure": {"cell": {"a": 5.138, "b": 5.957, "c": 7.368}, "sites": [["Li", "8c", 0.0873, 0.2008, 0.12], ["O", "8c", 0.0888, -0.0059, 0.3374], ["O", "8c", 0.242, 0.0402, 0.4774]], "relaxed_in": "r²SCAN", "starting_structure": "a guess, made by putting other elements into another crystal's structure, and relaxing or resizing it with learned potentials"}, "ground_state": {"method": "r²SCAN", "program": "dft", "energy_above_hull_meV_per_atom": 97, "magnetic_order": "none"}, "notes_on_the_results": {"notes": ["The remaining notes are on the crystal's structure and ground state.", "Another structure of this formula, one from the Materials Project in space group Pnnm, lies 56 meV per atom below the crystal.", "At its size, the gap in r²SCAN is typically 20 to 40% too narrow, by our tests, and can be under half the real one."]}, "run_times": {"this_property": ["r²SCAN single point with electric field gradients (24 atoms, 180 k-points): 15 s on 4 vCPUs (AMD EPYC)."]}}